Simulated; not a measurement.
{"formula": "MnAu2Zn6", "space_group": "C2/m", "property": "relaxed structure and formation energy", "method": {"name": "r²SCAN", "program": "our DFT code", "known_error": "On magnetic metals in our tests, it missed measured formation enthalpies by 0.08 eV per atom and volumes by 2% on average. Its competing phases and elements may have used any of our builds. Put on one zero, their energies agreed within 0.13 meV per atom in nine of ten, but about one magnetic run in fifty ended in another state."}, "notes": ["A learned potential took the relaxation's first steps, and DFT finished it. No distortion of lower symmetry was looked for, except any that an order of spins or orbitals brings, so the crystal may be unstable against one.", "The values with spin–orbit coupling rest on a further run, with no atom moved and the spins started along c. All the others leave it out. In our tests on six compounds, our DFT code and VASP differed by 0.01 eV per atom on average in the coupling's effect on the formation energy.", "The hull is built from a list of measured and predicted phases of these elements, in the same method. Most of those were relaxed by a learned potential and then loosely by DFT, which in a few left the potential's cell as it was.", "In our tests the cohesive energies of 22 transition metals missed by 0.4 eV per atom on average, and a compound carries its elements' errors in proportion.", "The states at the Fermi level are averaged over about 0.1 eV.", "A label such as Zn1 counts that element's sites, in the structure's order.", "The formation energy is relative to antiferromagnetic δ-Mn (lower in r²SCAN than its usual form), fcc Au and hcp Zn.", "Our list of phases has no other structure of this formula, so none was compared.", "r²SCAN can give a metal moments that are too large, or that the real one lacks, and can choose the wrong order."], "structure": {"cell": {"a": 11.748, "b": 3.862, "c": 6.344, "beta": 110.81}, "sites": [["Mn", "2a", 0, 0, 0], ["Au", "4i", 0.4399, 0, 0.6754], ["Zn", "4i", 0.1089, 0, 0.6666], ["Zn", "4i", 0.2248, 0, 0.3338], ["Zn", "4i", 0.3283, 0, 1.0022]], "relaxed_in": "r²SCAN", "before_relaxation": {"source": "a calculated one from the Alexandria database", "space_group": "C2/m", "cell": {"a": 11.757, "b": 3.894, "c": 6.499, "beta": 110.51}, "sites": [["Mn", "2a", 0, 0, 0], ["Au", "4i", 0.4393, 0, 0.6745], ["Zn", "4i", 0.1073, 0, 0.6709], ["Zn", "4i", 0.2247, 0, 0.3312], ["Zn", "4i", 0.3301, 0, 0.9984]]}}, "values": {"formation_energy_eV_per_atom": -0.134, "energy_above_hull_meV_per_atom": 52, "cohesive_energy_eV_per_atom": 2.23, "band_gap_eV": 0.0, "states_at_fermi_level_per_eV_per_atom": 0.3, "unenhanced_sommerfeld_coefficient_mJ_per_K2_per_mol_of_atoms": 0.71, "density_g_per_cm3": 10.38, "volume_Å3_per_atom": 14.95, "magnetic_order": "antiferromagnetic", "kind_of_order_is_decided_in_this_method": true, "net_moment_μB_per_formula_unit": 0.0, "formation_energy_with_spin_orbit_eV_per_atom": -0.145, "band_gap_with_spin_orbit_eV": 0.0, "states_at_fermi_level_with_spin_orbit_per_eV_per_atom": 0.3, "dimensions_of_bonding": 3, "is_polar": false, "nearest_neighbours_Å": {"Zn–Zn": 2.66, "Au–Zn": 2.68, "Mn–Au": 2.73}, "neighbours": {"Mn": "4 Au at 2.73 Å and 8 Zn (2 at 2.74, 4 at 2.80 and 2 at 2.83 Å) [cuboctahedron]", "Au": "9 Zn at 2.68 to 2.82 Å, 2 Mn at 2.73 Å and 1 Au at 3.03 Å [cuboctahedron]", "Zn1": "7 Zn at 2.68 to 2.89 Å, 4 Au (2 at 2.78 and 2 at 2.81 Å) and 1 Mn at 2.83 Å [cuboctahedron]", "Zn2": "3 Au (1 at 2.68 and 2 at 2.72 Å), 1 Mn at 2.74 Å and 8 Zn at 2.75 to 2.89 Å [cuboctahedron]", "Zn3": "8 Zn at 2.66 to 2.78 Å, 2 Au at 2.76 and 2.82 Å and 2 Mn at 2.80 Å [cuboctahedron]"}, "shortest_distances_of_other_pairs_Å": {"Mn–Mn": 3.86}, "lowest_mixture_of_other_formulas": [{"formula": "AuZn3", "space_group": "Pm-3n", "share_of_atoms": 0.741, "formation_energy_eV_per_atom": -0.18, "structure_is_from": "the Materials Project"}, {"formula": "MnZn3", "space_group": "Pm-3m", "share_of_atoms": 0.148, "formation_energy_eV_per_atom": -0.101, "structure_is_from": "the Materials Project"}, {"formula": "Mn2Au", "space_group": "I4/mmm", "share_of_atoms": 0.111, "formation_energy_eV_per_atom": -0.344, "structure_is_from": "the Materials Project"}], "energy_above_that_mixture_meV_per_atom": 52}, "run_times": {"relaxation_and_ground_state": ["The learned potential PET-OMat, first guess at the structure, which DFT may not use (9 atoms): 10 s on 4 vCPUs (AMD EPYC).", "Our DFT code, r²SCAN single point (9 atoms, 72 k-points, spin-polarised): 10 s on 4 vCPUs (AMD EPYC).", "Our DFT code, r²SCAN single point, 12 runs (spin-polarised): from 10 s (9 atoms, 512 k-points, light settings) to 71 s (36 atoms, 128 k-points, light settings) on 16 vCPUs (AMD EPYC), summing to 5.1 min.", "Our DFT code, r²SCAN relaxation, 3 runs (spin-polarised): from 19 s (9 atoms, 288 k-points, 6 steps) to 56 s (18 atoms, 432 k-points, 5 steps) on 16 vCPUs (AMD EPYC), summing to 2.0 min.", "Our DFT code, r²SCAN single point with band energies (18 atoms, 432 k-points, bands at 253 k-points, spin-polarised): 65 s on 16 vCPUs (AMD EPYC).", "Our DFT code, r²SCAN single point with density of states (18 atoms, 108 k-points, 864-point k-mesh for the density of states, spin-polarised): 47 s on 16 vCPUs (AMD EPYC).", "Our DFT code, r²SCAN+SOC single point with density of states (18 atoms, 108 k-points, 864-point k-mesh for the density of states): 2.5 min on 16 vCPUs (AMD EPYC).", "Together these used 3.1 vCPU-hours."]}}